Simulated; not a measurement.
{"formula": "Y6S5", "space_group": "C2/m", "property": "relaxed structure and formation energy", "method": {"name": "r²SCAN", "program": "dft", "known_error": "On compounds other than oxides and halides in our tests, it missed measured formation enthalpies by 0.06 eV per atom and volumes by 1.6% on average. Its competing phases and elements may have used any of our builds. Put on one zero, their energies agreed within 0.13 meV per atom in nine of ten, but about one magnetic run in fifty ended in another state."}, "notes": ["A learned potential took the relaxation's first steps, and DFT finished it. No distortion of lower symmetry was looked for, except any that an order of spins or orbitals brings, so the crystal may be unstable against one.", "The hull is built from a list of measured and predicted phases of these elements, in the same method. Most of those were relaxed by a learned potential and then loosely by DFT, which in a few left the potential's cell as it was.", "In our tests the cohesive energies of 22 transition metals missed by 0.4 eV per atom on average, and a compound carries its elements' errors in proportion.", "The states at the Fermi level are averaged over about 0.1 eV.", "A label such as Y1 counts that element's sites, in the structure's order.", "The formation energy is relative to hcp Y (ferromagnetic in r²SCAN, unlike the real metal; the moments lower that metal by about 40 meV per Y atom) and orthorhombic S₈.", "Our list of phases has no other structure of this formula, so none was compared."], "values": {"formation_energy_eV_per_atom": -2.069, "energy_above_hull_meV_per_atom": 0, "cohesive_energy_eV_per_atom": 5.66, "band_gap_eV": 0.0, "states_at_fermi_level_per_eV_per_atom": 0.43, "unenhanced_sommerfeld_coefficient_mJ_per_K2_per_mol_of_atoms": 1.02, "density_g_per_cm3": 4.64, "volume_Å3_per_atom": 22.56, "magnetic_order": "none", "dimensions_of_bonding": 3, "is_polar": false, "nearest_neighbours_Å": {"Y–S": 2.72}, "neighbours": {"Y1": "5 S (1 at 2.72, 2 at 2.74 and 2 at 2.75 Å) [YS₅ square pyramid]", "Y2": "5 S (1 at 2.72, 1 at 2.74 and 3 at 2.75 Å) [YS₅ square pyramid]", "S1": "6 Y (2 at 2.72 and 4 at 2.75 Å)", "S2": "6 Y (2 at 2.72 and 4 at 2.75 Å)", "S3": "6 Y (4 at 2.74 and 2 at 2.75 Å)"}, "shortest_distances_of_other_pairs_Å": {"Y–Y": 3.86}, "lowest_mixture_of_other_formulas": [{"formula": "Y8S7", "space_group": "Fm-3m", "share_of_atoms": 0.682, "formation_energy_eV_per_atom": -2.119, "structure_is_by_analogy": true}, {"formula": "Y4S3", "space_group": "C2/m", "share_of_atoms": 0.318, "formation_energy_eV_per_atom": -1.949, "structure_is_by_analogy": true}], "energy_above_that_mixture_meV_per_atom": -4}, "structure": {"cell": {"a": 6.728, "b": 11.633, "c": 6.728, "beta": 109.52}, "sites": [["Y", "4i", 0.2487, 0, 0.7541], ["Y", "8j", 0.2496, 0.1679, 0.2501], ["S", "2a", 0, 0, 0], ["S", "4g", 0, 0.3315, 0], ["S", "4h", 0, 0.1657, 0.5]], "relaxed_in": "r²SCAN", "before_relaxation": {"source": "a calculated one from the Alexandria database", "space_group": "C2/m", "cell": {"a": 6.757, "b": 11.648, "c": 6.741, "beta": 109.5}, "sites": [["Y", "4i", 0.248, 0, 0.756], ["Y", "8j", 0.2492, 0.1684, 0.2491], ["S", "2a", 0, 0, 0], ["S", "4g", 0, 0.3317, 0], ["S", "4h", 0, 0.1657, 0.5]]}}, "notes_on_the_results": {"notes": ["Through its 5 S, each Y shares edges with 8 Y, and corners with 9 Y (Y–S–Y 90 to 180°).", "The relaxed crystal is itself among the listed phases, one from Alexandria.", "No lower state came from starting with parallel spins."]}, "run_times": {"relaxation_and_ground_state": ["The learned potential PET-MAD, first guess at the structure, which DFT may not use (11 atoms): 24 s on 4 vCPUs (Intel Xeon).", "r²SCAN single point, 2 runs (11 atoms): 12 s (135 k-points, light settings) and 28 s (32 k-points, spin-polarised) on 4 vCPUs (AMD EPYC).", "r²SCAN single point, 3 runs (11 atoms): from 7 s to 12 s (both of those: 135 k-points, spin-polarised, light settings) on 16 vCPUs (AMD EPYC), summing to 29 s.", "r²SCAN relaxation, 2 runs (11 atoms): 15 s (180 k-points, 5 steps) and 18 s (448 k-points, 4 steps) on 16 vCPUs (AMD EPYC).", "r²SCAN single point with band energies (11 atoms, 192 k-points, bands at 222 k-points): 16 s on 16 vCPUs (AMD EPYC).", "Together these used 25 vCPU-minutes."]}}